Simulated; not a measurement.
{"formula": "AgAuTe4", "space_group": "P2/c", "property": "the elastic constants, and the bulk, shear and Young's moduli", "method": {"name": "small strains, starting from the crystal as relaxed in rVV10", "program": "VASP 6.6.1", "run_in": "rVV10", "as_run": ["VASP strained the relaxed crystal, in rVV10."], "in_general": "The cell is strained slightly along each independent direction, its atoms are relaxed, and the elastic constants are read from the stresses, in the ground state's own method and magnetic order. The moduli are Hill's means for a dense polycrystal at 0 K. They say how a perfect crystal gives at first, and nothing of when it yields or breaks. Our DFT code, VASP or ABINIT gives the forces and stresses, and our own scripts fit the constants to them. Outside our DFT code they also relax the atoms, and they correct VASP's stress for its cutoff."}, "notes": ["VASP strained the relaxed crystal, in rVV10."], "values": {"bulk_modulus_in_GPa": 35, "shear_modulus_in_GPa": 18, "Young's_modulus_in_GPa": 47}, "structure": {"cell": {"a": 9.142, "b": 4.552, "c": 10.432, "beta": 124.23}, "sites": [["Ag", "2e", 0, 0.0144, 0.25], ["Au", "2b", 0.5, 0.5, 0], ["Te", "4g", 0.2019, 0.47, 0.2036], ["Te", "4g", 0.3073, 0.0905, 0.0461]], "relaxed_in": "rVV10", "starting_structure": "a measured one from the Crystallography Open Database"}, "notes_on_the_results": {"notes": ["Elastic constants in GPa (atoms relaxed under strains of about 2%, x along a and y in the plane of a and b): C₁₁ = 58.0, C₁₂ = 27.7, C₁₃ = 23.6, C₂₂ = 44.9, C₂₃ = 18.5, C₃₃ = 78.4, C₄₄ = 14.9, C₅₅ = 22.8, C₆₆ = 26.0, C₁₅ = −4.3, C₂₅ = −6.2, C₃₅ = 7.6, C₄₆ = −6.4.", "A polycrystal, by Hill's mean: bulk modulus 34.8 GPa, shear modulus 18.4 GPa, Young's modulus 47.0 GPa, Poisson's ratio 0.27."]}, "run_times": {"this_calculation": ["The learned potential PET-OMat, finite-difference Hessian to precondition DFT's relaxation, 8 runs (12 atoms): 8 to 13 s each on 4 vCPUs (AMD EPYC), summing to 85 s.", "VASP, rVV10 relaxation in a fixed cell for the elastic constants, 8 runs (12 atoms, 637 k-points): from 30 min (3 steps) to 1.8 h (5 steps) on 16 vCPUs, summing to 9.2 h.", "Together these used 147 vCPU-hours."]}}